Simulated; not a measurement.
{"formula": "SrPb2CrF8", "space_group": "P-1", "property": "magnetic ordering temperature, exchange couplings and magnons", "method": {"name": "r²SCAN+U (U = 1 eV on Cr) fit to collinear orders' energies, with a classical Monte Carlo", "program": "The DFT code and UppASD 6.0.2", "known_error": "On oxides and fluorides with a U it was mostly too low, and came within a quarter of the measured ordering temperature for 7 of 9 in our first test but only 1 of 11 in a second, where it gave 0.1 to 2 times the measured one, and it was far too high for a ferromagnetic iodide."}, "notes": ["These values belong to the calculated collinear order, which may well not be the real one, and another order would have others.", "The couplings are from the energies of collinear orders, with the relaxed crystal held. 14 runs were made, in cells of up to 24 atoms. The k-meshes have 24 to 36 points.", "The Curie–Weiss temperature is much rougher than an ordering temperature, and can have the wrong sign where couplings compete.", "A coupling's neighbours are the number of such pairs that an atom of its first site has, on average.", "With the same couplings, quantum spins S would have mean-field and Curie–Weiss temperatures (S + 1)/S times as large as these classical ones.", "With a U the couplings and magnons may still be too strong. Classical spins order too low, which can hide that in the temperature.", "The values leave out spin–orbit coupling.", "The remaining notes are on the crystal's structure and ground state.", "In our tests on five chlorides and bromides, the gap in r²SCAN with a U was up to 1.5 eV too narrow. We have tested no fluoride, whose gap may be several eV too narrow.", "With spin–orbit coupling a gap in r²SCAN+U is usually too narrow, so it needn't be nearer the real one than the gap without.", "r²SCAN+U can choose the wrong magnetic order, or give one to a crystal that really has none."], "caution": "Some of these results are doubtful; see the notes after them.", "structure": {"cell": {"a": 4.203, "b": 5.763, "c": 8.09, "alpha": 84.47, "beta": 86.52, "gamma": 86.14}, "sites": [["Sr", "1a", 0, 0, 0], ["Pb", "2i", 0.4776, 0.4811, 0.2555], ["Cr", "1b", 0, 0, 0.5], ["F", "2i", 0.0366, 0.323, 0.7777], ["F", "2i", 0.0216, 0.1627, 0.2741], ["F", "2i", 0.3801, 0.7857, 0.4564], ["F", "2i", 0.5007, 0.7502, 0.9985]], "relaxed_in": "r²SCAN+U (U = 1 eV on Cr)", "starting_structure": "a calculated one from the Alexandria database"}, "values": {"curie_temperature_K": 1.6, "mean_field_temperature_K": 8.4, "curie_weiss_temperature_K": 8.4, "model_keeps_the_order": true, "magnon_bandwidth_meV": 2.2, "spin_wave_stiffness_meV_Å2": 0.69, "exchange_stiffness_pJ_per_m": 0.01, "mean_spins_with_what_they_induce_μB": {"Cr": 4.0}, "chief_couplings": [{"pair": "Cr–Cr", "distance_Å": 4.2, "neighbours": 2, "J_meV": 1.06}, {"pair": "Cr–Cr", "distance_Å": 5.76, "neighbours": 2, "J_meV": 0.03}, {"pair": "Cr–Cr", "distance_Å": 8.09, "neighbours": 2, "J_meV": 0.0}]}, "ground_state": {"method": "r²SCAN+U", "program": "dft", "energy_above_hull_meV_per_atom": 62, "magnetic_order": "ferromagnetic", "kind_of_order_is_decided_in_this_method": false}, "notes_on_the_results": {"notes": ["They are fitted to E = −Σ J e·e over pairs of unit vectors, so a positive J favours parallel spins. There are 4 couplings, out to 8.1 Å, which take in those of longer bonds. Of the couplings, 1 is too small to tell from none, and taken as none. The fit has no separate term for one bond within that reach, at 7.36 Å, so its coupling is either missing or taken in by others. The fit misses the energies by 0.00 meV per spin, where those energies span 2.2 meV per spin.", "All of one atom's couplings add up to: Cr +2.18 meV.", "In the model this order is stable against every small turn, so no spiral, canting or other order lies lower.", "In one direction its order has next to no stiffness, since its layers or chains are hardly coupled or since couplings cancel, and a lone layer or chain of such spins never quite orders. So the Monte Carlo's figure is only an estimate: the temperature at which the order spreads across the finite sample that was simulated, or across one of its layers. Whether and where the real crystal orders would depend on its anisotropy and on quantum fluctuations, which are left out.", "The magnons are from linear spin-wave theory without anisotropy. Their stiffness is the geometric mean of three principal values that run from 0.08 to 9.4 meV Å².", "The remaining notes are on the crystal's structure and ground state.", "The magnetic order is undecided, since the lowest states are too close to rank with confidence."]}, "run_times": {"this_property": ["r²SCAN+U single point, 14 runs (24 atoms, spin-polarised): from 6 s to 55 s (both of those: 24 k-points) on 16 vCPUs, summing to 3.9 min.", "UppASD, classical Heisenberg Monte Carlo temperature scan with the model's ground state and spin waves (1 spin and 3 couplings per cell, supercells of some thousands of spins): 22 s on 16 vCPUs (AMD EPYC).", "Together these used 68 vCPU-minutes."]}}